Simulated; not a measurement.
{"formula": "TaNbP2", "space_group": "Imm2", "property": "optical response and colour of a metal", "method": {"name": "r²SCAN", "program": "dft", "known_error": "In our tests on 21 metals, its reflectance near 633 nm missed the measured one by 4 percentage points in the median, but by 19 to 28 in copper, TiN and AuAl₂, and in an earlier test by 38 in VN."}, "notes": ["The spectrum is that of independent particles, without local fields or spin–orbit coupling. The free electrons' damping isn't calculated, but taken as 0.1 eV. The transitions between bands are smeared by 0.1 eV, and their lifetimes, which would smooth peaks and dips, are left out.", "A reflectance is a flat surface's at normal incidence, and the colour is that of its mirror reflection in daylight. They and ε are means over polarisations. The film is free-standing and has that mean ε, and the sunlight is AM1.5G. The sphere is far smaller than the wavelength, and a value for a range is a mean over photon energy."], "caution": "Some of these results are doubtful; see the notes after them.", "values": {"unscreened_plasma_energy_of_free_electrons_eV": null, "polarisation_of_plasmon_and_onset": "none, as they are those of the mean ε", "lowest_plasmon_eV": null, "interband_onset_eV": null, "reflectance_percent": {"450 nm": 45, "550 nm": 49, "633 nm": 49, "650 nm": 49}, "permittivity_at_633_nm": {"ε1": 13, "ε2": 20}, "interband_ε2": {"0.5 eV": 39, "0.75 eV": 29, "1 eV": 32, "1.25 eV": 22, "1.5 eV": 18, "2 eV": 20, "3 eV": 16, "5 eV": 14}, "colour_CIELAB": {"L*": 75, "a*": -1, "b*": 4, "C*": 4}, "sunlight_absorbed_by_an_opaque_piece_percent": 50, "daylight_through_a_10_nm_film_percent": 22, "width_of_hyperbolic_range_eV": 0.0, "absorption_of_a_small_sphere_in_water_um2_per_um3": {"400 to 700 nm": 10, "700 to 1350 nm": 4.1}, "mean_interband_ε2_from_800_to_2500_nm": 27}, "structure": {"cell": {"a": 3.327, "b": 3.337, "c": 11.42}, "sites": [["Ta", "2a", 0, 0, 0], ["Nb", "2b", 0, 0.5, 0.2502], ["P", "2a", 0, 0, 0.5827], ["P", "2b", 0, 0.5, 0.8336]], "relaxed_in": "r²SCAN", "starting_structure": "a guess, made by putting other elements into another crystal's structure, and relaxing or resizing it with learned potentials"}, "ground_state": {"method": "r²SCAN", "program": "dft", "energy_above_hull_meV_per_atom": 0, "magnetic_order": "none"}, "notes_on_the_results": {"notes": ["In this method it is a semimetal, whose few free carriers depend on how the Fermi level is smeared. Their plasma energy comes out about 1.4 eV (1.6 along a, 1.5 along b and 0.8 along c), which is too rough to count as a value, and the plasmon gets none either.", "Up to 8 eV, the mean ε₂ of the transitions between bands has a local peak of 16 at 4.5 eV. It is already over 1 at 0.3 eV, the lowest energy that is looked at, so no onset is given.", "Between 0.5 and 5 eV, a small sphere of it in water absorbs with its most prominent peak at 4.08 eV, where its cross-section for each volume is 26 μm² per μm³ and ε is 4.1 + 12i for the polarisation that absorbs most. The sphere's plasmon needs ε₁ near −3.5 and a small ε₂.", "From 5.75 eV to 6.26 eV, ε₁ is negative for one polarisation and positive for another, and that is the widest of several such stretches. But to count as hyperbolic it has to be larger in size than ε₂ in both, and no such range is 0.05 eV wide. Within that stretch it comes nearest at 6.18 eV, where ε is −0.91 + 14i along a, −0.95 + 12i along b and 1.1 + 14i along c."]}, "run_times": {"this_property": ["r²SCAN single point with independent-particle optics (4 atoms, 972 k-points, 30 empty bands): 18 min on 4 vCPUs (AMD EPYC)."]}}